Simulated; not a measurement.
{"formula": "MgTe2O5", "space_group": "Pbcn", "property": "self-trapping of a carrier as a small polaron", "of": {"carrier": "hole"}, "method": {"name": "r²SCAN supercell at one k-point, searched from several distortions in PBEsol, with the carrier's self-interaction avoided by taking its energy from an orbital of the distorted, neutral cell and its forces from a run with a twentieth of it, and corrected for the cell's size", "program": "VASP 6.6.1, with our DFT code for the permittivities, and pydefect 0.10.1 for the correction", "known_error": "In 34 cases in oxides and halides, of which only three were free holes, it agreed with measurement on whether a carrier traps itself."}, "notes": ["A starting distortion around a single atom was calculated for O and Te, and for no other element.", "Only a few of the crystal's bonds and sites were distorted, so a trap elsewhere isn't ruled out.", "The values leave out spin–orbit coupling.", "The remaining notes are on the crystal's structure and ground state.", "The gap in r²SCAN is typically 20 to 30% too narrow, by our tests."], "values": {"trapping_energy_eV": 0.0}, "structure": {"cell": {"a": 7.291, "b": 10.697, "c": 5.988}, "sites": [["Mg", "4c", 0, 0.0574, 0.25], ["Te", "8d", 0.1347, 0.3455, 0.009], ["O", "4c", 0, 0.4372, 0.25], ["O", "8d", 0.1485, 0.066, 0.5504], ["O", "8d", 0.1897, 0.2051, 0.1832]], "relaxed_in": "r²SCAN", "starting_structure": "a measured one from the Crystallography Open Database"}, "ground_state": {"method": "r²SCAN", "program": "our DFT code", "energy_above_hull_meV_per_atom": 10, "magnetic_order": "none"}, "notes_on_the_results": {"notes": ["The supercell has 128 atoms, and its images lie 12.9 Å apart. In that cell, at one mean-value k-point, away from Γ, VASP relaxed seven starting distortions with PBEsol, in which none bound the hole, and then the likeliest of them with r²SCAN. In r²SCAN, at that k-point, the undistorted cell's highest filled orbital is 65% on O and 35% on Te, counting only what lies within spheres about the atoms.", "No self-trapped hole was found. Held on and around one Te (one with 4 O neighbours), it costs 0.17 eV more than a free hole at the valence-band top, and is on the verge of spreading out. So the trapping energy is given as 0. A large polaron, wider than the cell, isn't ruled out."]}, "run_times": {"this_property": ["Our DFT code, r²SCAN single point (32 atoms, 24 k-points): 17 s on 4 vCPUs (AMD EPYC).", "Our DFT code, r²SCAN DFPT Γ-point phonons, permittivity and Born charges with their ground state (32 atoms, 36 k-points, further k-points of its own for the field's response): 3.0 min on 16 vCPUs (Intel Xeon).", "pydefect, finite-size charge corrections: 4 s on 4 vCPUs (AMD EPYC)."]}}